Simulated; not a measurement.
{"material": "amorphous SiO₂/largely crystalline HfO₂ with an oxide layer of 50% Po and 50% Y, at 3.6×10¹⁴ cations/cm²", "family": "thinner and thicker dipole layers between amorphous silica and largely crystalline hafnia", "design": {"dopant": "Y", "codopant": "Po", "share": 50, "cations": 4}, "added_cations_1e14_per_cm2": {"Po": 1.81, "Y": 1.81}, "method": "Learned potentials made this structure. NEP89 quenched the two films, and PET-MAD relaxed them, and then, with every mass set to 25 u, melted the middle of the stack at 5000 K, held it at 3200 K for 4.5 ps, cooled it to 1400 K in 9 ps and then to 100 K, and relaxed it. r²SCAN at 500 eV (PAW, Γ point, dipole correction) then relaxed it for up to 12 steps, towards 0.12 eV/Å. Atoms tagged 0 stayed where the potentials put them, and those tagged 2 moved as one body. The undoped stacks' and crystalline oxides' values were calculated beforehand in the DFT code, with the same PAW files. A threshold shift is the vacuum step of a blank, which is the same stack with a layer of HfO₂, less this stack's. The blank's layer has as many cations as this one. What HSE06 adds to the blank is taken from a blank with eight. No cell was tested for whether bonds still join the silica to the hafnia.", "check_against_measurements": "At this dose the method failed its check. With La, Al and Y, mean shifts from the blank were 0.165 V off, where predicting no shift gives 0.166, though the three came out in the measured order. From the stack with no layer, which wasn't the check's zero, they were 0.05 V off. The measured values were interpolated or scaled from other doses, and the other elements and quantities are unchecked at this one. No measured shift was compared for Po. Measured with Y alone, in other stacks: −0.14 V for 0.1 nm of its oxide, and −0.22 V for 0.7 nm (Zheng et al., IEEE Transactions on Electron Devices, 2022).", "limits": "There is no silicon channel, gate metal or fixed charge, and the layer was put at the interface by hand. The potentials have no explicit long-range electrostatics. PET-MAD's energies favour large dipoles more than r²SCAN's do, so it probably exaggerates differences between layers. The slab's free faces can set its gap. The melt's height is fixed by an assumed volume for each oxide, which the added thickness mostly repeats.", "note": "This is one small glass. Its step scatters from glass to glass by 0.6 to 1.2 V, depending on the layer, so only the mean of many is a prediction. A state's shares are as the DFT code divides it among the atoms, and another division would give other shares.", "zero_of_the_shifts": "The blank only adds HfO₂ to HfO₂, which should shift nothing, yet its vacuum step lies 0.21 ± 0.05 V from that of the stack with no layer, for an unknown cause. So the zero of these shifts is unsure by about that much, and those from the blank were mostly more negative than the measured ones.", "threshold_shift_of_all_cells_V": {"mean": -0.517, "standard_error": 0.073, "cells": 127, "mean_from_the_stack_with_no_layer": -0.297}, "r2SCAN": {"vacuum_step_hafnia_less_silica_eV": -0.665, "slab_gap_eV": 2.268, "highest_filled_state_shares": {"O": 0.96, "Si": 0.0, "Hf": 0.04, "Po": 0.0, "Y": 0.0}, "lowest_empty_state_shares": {"O": 0.47, "Si": 0.03, "Hf": 0.02, "Po": 0.48, "Y": 0.0}, "threshold_shift_V": -1.214, "largest_force_left_eV_per_angstrom": 0.114, "dopants": {"Po": {"effective_coordination_number": 3.62, "oxygen_bond_angstrom": 2.117, "share_of_its_oxygens_on_Si": 0.43, "share_of_its_oxygens_on_Hf": 0.86}, "Y": {"effective_coordination_number": 5.48, "oxygen_bond_angstrom": 2.247, "share_of_its_oxygens_on_Si": 0.0, "share_of_its_oxygens_on_Hf": 1.0}}, "Si_O_Si_bridges": 44, "oxygens_on_one_Si": 9, "O_O_bonds": 0}, "structure_from_the_learned_potentials": {"cell_angstrom": [10.5, 10.5, 28.0], "elements": "O Si Si O O Si Si O O Si O O O O O O Si Si O O O O O Si O O O O O Si O O Si Si Si O O O O O Si O Si O O Si O Si O O O O O O Si Si Si O Si O Si O O O O O Si Si Si O O O O O Hf O O O O O Hf O Hf O Hf O O O O Hf O O O O O Hf O Hf Hf O Hf O O Hf Hf O O O O Hf O O Hf O O Hf Hf O Hf Hf O Hf Hf O O O Hf O O O O Hf O Hf O O Hf Hf O O O O O O O O O Po O O Y O Y O Po", "tags": "10001001011011011111001100001111101001110010110010011001110010110010011122221221212122121122222112222121121211221221121211111121211221122211111111111111111", "positions_angstrom": [[1.504, 3.036, 10.796], [0.858, 0.258, 6.574], [0.683, 7.931, 6.226], [0.767, 7.976, 7.856], [3.297, 0.239, 16.49], [5.648, 7.048, 6.481], [1.409, 3.101, 6.639], [2.326, 6.212, 10.616], [6.904, 7.275, 5.428], [3.947, 1.134, 11.263], [10.255, 9.788, 12.728], [8.52, 2.298, 8.102], [4.18, 2.45, 12.214], [6.53, 1.644, 13.092], [2.857, 6.079, 7.946], [5.384, 0.39, 11.185], [1.486, 6.393, 12.059], [5.164, 2.479, 13.523], [9.038, 7.747, 11.327], [2.262, 8.897, 9.79], [10.346, 3.455, 6.381], [1.143, 9.414, 5.692], [2.877, 0.03, 11.823], [9.383, 9.341, 11.445], [4.306, 6.373, 5.825], [8.108, 4.556, 6.88], [7.948, 8.412, 7.513], [8.141, 2.042, 5.628], [7.956, 10.164, 11.65], [8.049, 2.895, 9.547], [9.427, 3.418, 10.252], [0.284, 6.634, 13.43], [5.419, 7.912, 10.361], [8.178, 8.204, 5.892], [6.86, 0.856, 11.669], [1.36, 10.481, 8.097], [1.685, 6.778, 5.698], [3.444, 1.648, 9.813], [6.211, 9.066, 9.492], [1.795, 8.043, 12.169], [8.206, 0.493, 6.182], [6.148, 6.028, 7.629], [2.913, 1.541, 15.535], [6.993, 0.261, 7.277], [0.281, 5.302, 11.512], [2.77, 8.98, 11.313], [1.627, 2.932, 8.226], [8.802, 3.104, 6.705], [10.184, 9.558, 9.995], [5.395, 8.51, 7.21], [6.852, 3.969, 9.131], [5.568, 3.999, 14.06], [4.662, 6.739, 9.573], [9.749, 0.4, 6.696], [2.838, 5.842, 6.352], [2.551, 2.973, 9.555], [8.027, 6.554, 10.874], [6.544, 7.152, 11.225], [6.639, 9.308, 7.945], [1.596, 1.596, 6.006], [0.135, 3.692, 11.293], [2.412, 4.269, 6.066], [4.315, 8.432, 11.432], [7.38, 1.88, 10.553], [9.667, 7.594, 5.703], [8.064, 9.692, 5.187], [3.339, 5.826, 9.452], [0.899, 9.18, 8.947], [7.376, 5.182, 8.197], [8.192, 6.129, 9.291], [10.316, 3.269, 12.855], [3.582, 4.219, 9.547], [4.605, 6.479, 21.001], [4.275, 8.228, 22.812], [3.127, 9.979, 22.386], [7.084, 4.729, 22.766], [7.995, 6.03, 14.657], [9.528, 8.232, 22.81], [7.127, 9.982, 20.807], [5.748, 4.604, 19.217], [0.463, 1.229, 21.28], [5.74, 1.207, 19.132], [5.72, 4.728, 21.288], [8.335, 10.363, 18.123], [3.13, 2.978, 22.384], [1.832, 4.734, 22.762], [0.237, 4.816, 15.264], [7.133, 6.473, 20.805], [1.237, 6.407, 16.938], [2.023, 10.029, 18.575], [4.603, 2.979, 20.993], [4.601, 9.982, 21.002], [9.854, 6.482, 20.997], [1.83, 1.229, 22.752], [9.528, 4.734, 22.813], [9.806, 0.908, 17.466], [0.536, 4.76, 18.989], [8.383, 6.479, 22.389], [5.718, 1.231, 21.291], [9.526, 1.225, 22.808], [8.381, 2.98, 22.395], [9.562, 0.985, 15.421], [1.877, 2.983, 20.8], [10.454, 2.725, 14.933], [1.622, 6.545, 14.986], [7.133, 2.979, 20.808], [10.478, 2.893, 17.069], [9.853, 2.983, 21.004], [0.708, 10.132, 17.01], [7.576, 7.661, 15.736], [9.847, 9.979, 20.991], [7.086, 8.229, 22.758], [4.795, 2.982, 18.511], [1.877, 9.976, 20.799], [1.882, 6.478, 20.8], [1.727, 2.959, 18.459], [6.981, 4.297, 15.893], [4.272, 1.233, 22.812], [0.177, 9.798, 14.681], [3.13, 6.478, 22.387], [3.193, 4.32, 18.58], [9.32, 5.176, 13.473], [10.033, 5.218, 17.268], [3.701, 6.491, 15.308], [5.715, 3.075, 16.797], [9.097, 8.749, 15.149], [0.468, 4.733, 21.285], [3.41, 8.52, 17.815], [1.834, 8.231, 22.757], [8.138, 5.312, 11.891], [8.196, 4.385, 17.476], [8.381, 9.978, 22.388], [7.084, 1.233, 22.767], [6.547, 9.968, 18.642], [5.892, 7.774, 14.352], [4.274, 4.725, 22.807], [0.467, 8.232, 21.281], [5.716, 8.23, 21.288], [6.021, 8.146, 19.2], [0.553, 1.187, 19.094], [6.272, 6.087, 16.544], [8.797, 6.895, 17.299], [2.532, 2.781, 16.474], [1.132, 8.334, 19.183], [8.57, 3.536, 14.73], [6.136, 9.197, 16.687], [1.752, 8.536, 14.999], [4.158, 8.888, 15.941], [1.542, 1.257, 14.644], [4.274, 1.71, 14.644], [7.066, 6.187, 18.601], [3.103, 1.517, 18.785], [2.455, 6.52, 18.696], [2.564, 5.739, 13.188], [4.826, 6.165, 13.622]]}, "structure_after_r2SCAN": {"cell_angstrom": [10.5, 10.5, 28.0], "elements": "O Si Si O O Si Si O O Si O O O O O O Si Si O O O O O Si O O O O O Si O O Si Si Si O O O O O Si O Si O O Si O Si O O O O O O Si Si Si O Si O Si O O O O O Si Si Si O O O O O Hf O O O O O Hf O Hf O Hf O O O O Hf O O O O O Hf O Hf Hf O Hf O O Hf Hf O O O O Hf O O Hf O O Hf Hf O Hf Hf O Hf Hf O O O Hf O O O O Hf O Hf O O Hf Hf O O O O O O O O O Po O O Y O Y O Po", "tags": "10001001011011011111001100001111101001110010110010011001110010110010011122221221212122121122222112222121121211221221121211111121211221122211111111111111111", "positions_angstrom": [[1.557, 2.896, 10.77], [0.858, 0.258, 6.574], [0.683, 7.931, 6.226], [0.767, 7.976, 7.856], [3.4, -0.063, 16.278], [5.648, 7.048, 6.481], [1.409, 3.101, 6.639], [2.274, 6.173, 10.535], [6.904, 7.275, 5.428], [3.977, 1.054, 11.187], [10.284, 9.674, 12.687], [8.52, 2.298, 8.102], [4.237, 2.381, 12.121], [6.556, 1.498, 13.048], [2.857, 6.079, 7.946], [5.409, 0.306, 11.105], [1.507, 6.285, 12.017], [5.19, 2.325, 13.45], [9.092, 7.663, 11.301], [2.259, 8.866, 9.78], [10.346, 3.455, 6.381], [1.143, 9.414, 5.692], [2.918, -0.039, 11.782], [9.403, 9.261, 11.413], [4.306, 6.373, 5.825], [8.108, 4.556, 6.88], [7.948, 8.412, 7.513], [8.141, 2.042, 5.628], [7.977, 10.08, 11.587], [8.044, 2.879, 9.544], [9.45, 3.333, 10.235], [0.344, 6.456, 13.412], [5.447, 7.838, 10.36], [8.178, 8.204, 5.892], [6.883, 0.764, 11.604], [1.36, 10.481, 8.097], [1.685, 6.778, 5.698], [3.489, 1.578, 9.733], [6.225, 8.993, 9.483], [1.819, 7.945, 12.158], [8.206, 0.493, 6.182], [6.148, 6.028, 7.629], [2.929, 1.223, 15.367], [6.993, 0.261, 7.277], [0.323, 5.15, 11.492], [2.782, 8.901, 11.297], [1.627, 2.932, 8.226], [8.802, 3.104, 6.705], [10.174, 9.534, 9.968], [5.395, 8.51, 7.21], [6.852, 3.969, 9.131], [5.611, 3.828, 14.016], [4.692, 6.639, 9.604], [9.749, 0.4, 6.696], [2.838, 5.842, 6.352], [2.588, 2.908, 9.522], [8.062, 6.483, 10.88], [6.581, 7.094, 11.225], [6.639, 9.308, 7.945], [1.596, 1.596, 6.006], [0.183, 3.544, 11.254], [2.412, 4.269, 6.066], [4.326, 8.35, 11.418], [7.372, 1.836, 10.519], [9.667, 7.594, 5.703], [8.064, 9.692, 5.187], [3.342, 5.775, 9.435], [0.899, 9.18, 8.947], [7.376, 5.182, 8.197], [8.215, 6.102, 9.283], [10.376, 3.063, 12.792], [3.601, 4.17, 9.538], [4.716, 6.113, 20.893], [4.386, 7.862, 22.704], [3.238, 9.613, 22.278], [7.195, 4.363, 22.658], [8.051, 5.736, 14.607], [9.64, 7.866, 22.701], [7.238, 9.616, 20.699], [5.847, 4.265, 19.11], [0.574, 0.863, 21.172], [5.841, 0.849, 19.015], [5.831, 4.362, 21.18], [8.437, 9.991, 18.01], [3.241, 2.612, 22.276], [1.943, 4.368, 22.654], [0.317, 4.553, 15.169], [7.244, 6.107, 20.697], [1.357, 6.062, 16.872], [2.071, 9.664, 18.478], [4.714, 2.613, 20.885], [4.712, 9.615, 20.894], [9.965, 6.116, 20.888], [1.942, 0.863, 22.644], [9.639, 4.368, 22.705], [9.872, 0.591, 17.379], [0.647, 4.43, 18.9], [8.494, 6.113, 22.281], [5.829, 0.865, 21.183], [9.637, 0.859, 22.7], [8.492, 2.614, 22.286], [9.653, 0.694, 15.345], [1.988, 2.617, 20.692], [10.554, 2.436, 14.877], [1.728, 6.24, 14.929], [7.244, 2.613, 20.7], [10.478, 2.605, 17.008], [9.964, 2.617, 20.896], [0.781, 9.825, 16.889], [7.653, 7.368, 15.681], [9.958, 9.613, 20.883], [7.198, 7.862, 22.65], [4.925, 2.633, 18.423], [1.988, 9.61, 20.691], [1.993, 6.112, 20.692], [1.816, 2.617, 18.342], [7.074, 4.012, 15.838], [4.383, 0.867, 22.704], [0.266, 9.498, 14.626], [3.241, 6.112, 22.279], [3.296, 3.948, 18.406], [9.402, 4.944, 13.429], [10.136, 4.904, 17.197], [3.8, 6.148, 15.215], [5.816, 2.739, 16.684], [9.182, 8.446, 15.063], [0.579, 4.367, 21.177], [3.492, 8.21, 17.713], [1.945, 7.865, 22.648], [8.176, 5.226, 11.874], [8.277, 4.093, 17.417], [8.492, 9.612, 22.28], [7.195, 0.867, 22.659], [6.65, 9.611, 18.555], [5.948, 7.457, 14.269], [4.385, 4.359, 22.699], [0.578, 7.866, 21.173], [5.827, 7.864, 21.18], [6.113, 7.788, 19.085], [0.644, 0.824, 18.983], [6.35, 5.797, 16.486], [8.902, 6.592, 17.205], [2.403, 2.454, 16.261], [1.212, 7.973, 19.061], [8.667, 3.262, 14.672], [6.211, 8.888, 16.589], [1.864, 8.222, 14.971], [4.236, 8.572, 15.858], [1.59, 0.892, 14.453], [4.28, 1.525, 14.507], [7.183, 5.851, 18.523], [3.194, 1.195, 18.599], [2.593, 6.164, 18.606], [2.627, 5.579, 13.053], [4.898, 5.907, 13.512]]}, "run_times": ["melt and quench of 2 cells with the learned potential PET-MAD, 64 runs (155 atoms): 2,011 to 4,575 s each on 4 vCPUs (AMD EPYC, Intel Xeon).", "r²SCAN relaxation, 128 runs (155 atoms): 317 to 1,698 s each on 16 vCPUs (AMD EPYC, Intel Xeon).", "HSE06 single point, 4 runs (155 atoms): 602 to 861 s each on 16 vCPUs (AMD EPYC)."]}